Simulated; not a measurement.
{"material": "amorphous Mg₀.₇Ta₀.₃O₁.₄₅ on monolayer MoS₂", "family": "amorphous insulators on monolayer channels", "design": {"channel": "MoS2", "host": "Mg", "guest": "Ta", "share": 0.3, "nitrogen": 0}, "what": "one periodic stack of amorphous Mg₀.₇Ta₀.₃O₁.₄₅ and monolayer MoS₂, with two interfaces", "formula": "Mg37Mo12Ta16H8O81S24", "method": "A stack is periodic, with one perfect trigonal prismatic sheet of 12 formula units between the two faces of a film of the insulator. The film was melted and quenched alone by the learned potential PET-MAD, with every mass set to 25 u, and four hydrogens on each face, which extra anions balance (two H₂O in an oxide). Restraints kept it within 21 Å, the anions apart, and each hydrogen on an anion near its face. That potential, with D3's dispersion, laid the sheet on the film and set the stack's height. Then r²SCAN+rVV10 relaxed its atoms for up to about eight steps at Γ, and r²SCAN at one other k-point lined up the sheet and the film's middle by the potentials at their atoms. The insulator's edges are medians over 6 cells of the glass alone, which PET-MAD quenched and r²SCAN relaxed. They are from PBE0 with 1/ε∞ of exact exchange, in one snapshot of PET-MAD's zero-point and 300 K vibrations. The sheet is cut from the 2H crystal, as r²SCAN+rVV10 relaxes that. Its edges are the free sheet's in HSE06, each moved as spin–orbit coupling moves r²SCAN's. The code is our DFT code, but for the crystal, the spin–orbit shifts and the glass's ε∞, which are VASP's.", "check_against_measurements": {"summary": "This method failed its check, against 20 barriers for holes by photoemission on MoS₂ and WS₂ of one or more layers. A change of insulator was 1.31 eV off (root mean square), where 0.5 was allowed and predicting no change gives 1.28. The values were 1.0 eV off, and the worst, one each of TiO₂ and ZnO, 2.5 eV. Three changes of channel on silica were 0.95 eV off, against 0.57. Six conduction edges by internal photoemission were from 0.4 eV too low to 1.4 eV too high. These figures are from before hydrogen was tethered to the anions in the melt. The channel's gap, which the barrier for electrons subtracts, is unchecked, as are the density, the permittivity and the bonds.", "properties": {}}, "caveats": ["The barriers rest on the dipoles of the film's faces, which the potential and the assumed amount of hydrogen set, and the standard errors leave that out. The potential feels no long-range field, and nothing keeps a film unpolarised. So a stack's barriers are for the film's middle, between faces whose own can differ by 2 eV. An insulator that is grown on a sheet may meet it quite differently, and its screening of the sheet's gap isn't included.", "A stack has a gap if r²SCAN gives it over 0.3 eV at its one k-point. The others are averaged in, and the mean is unsound if they are the majority.", "By our own rule, a cell is partly crystallised if its cations' strongest Bragg peak is over half a perfect crystal's. Glassy ones have 0.15 to 0.4 of it, and some lie between.", "The hybrid's gaps of these glasses can miss those of real films by about 2 eV either way. Silica's is 9.9 eV against a measured 8.9 (Afanas'ev and Stesmans, 2000).", "The quick quench leaves defects in some films, such as molecules of water, or silicon with under four anions."], "this_stack": {"electron_barrier_ev": 2.745, "hole_barrier_ev": 1.41, "r2scan_gap_at_one_k_point_ev": 2.12}, "mean_of_all_stacks": {"electron_barrier_ev": 2.733, "hole_barrier_ev": 1.422, "percent_with_a_gap": 100.0}, "partly_crystallised": false, "strongest_bragg_peak_of_the_cations": 0.236, "closest_pair_across_without_hydrogen": {"atoms": "S–O", "angstrom": 2.91}, "hydrogens_on_no_anion": 0, "oxygens_with_two_or_more_hydrogens": 0, "quench_ps": 15.3, "structure_from_learned_potential": {"lattice_angstrom": [[11.0, 0.0, 0.0], [-5.5, 9.526, 0.0], [0.0, 0.0, 25.649]], "sites_fractional": [["Mo", 0.1593, 0.6576, 0.0543], ["S", 0.8271, 0.3244, 0.9927], ["S", 0.8267, 0.3217, 0.1133], ["Mo", 0.3249, 0.9895, 0.0544], ["S", 0.9936, 0.6581, 0.9937], ["S", 0.9924, 0.6568, 0.1151], ["Mo", 0.158, 0.1557, 0.0549], ["S", 0.8267, 0.8237, 0.9934], ["S", 0.8246, 0.8242, 0.1146], ["Mo", 0.3248, 0.4898, 0.0542], ["S", 0.9938, 0.1568, 0.9933], ["S", 0.9912, 0.1572, 0.1147], ["Mo", 0.4914, 0.8244, 0.0538], ["S", 0.1597, 0.4914, 0.9933], ["S", 0.1582, 0.4901, 0.1146], ["Mo", 0.491, 0.323, 0.0539], ["S", 0.1588, 0.99, 0.9942], ["S", 0.159, 0.99, 0.1154], ["Mo", 0.6589, 0.6582, 0.0537], ["S", 0.3229, 0.3214, 0.9942], ["S", 0.3257, 0.324, 0.115], ["Mo", 0.8255, 0.9904, 0.0536], ["S", 0.4911, 0.658, 0.9938], ["S", 0.492, 0.6582, 0.1145], ["Mo", 0.6594, 0.1566, 0.0529], ["S", 0.3246, 0.824, 0.9936], ["S", 0.326, 0.8239, 0.1149], ["Mo", 0.8274, 0.4904, 0.054], ["S", 0.4906, 0.1561, 0.9932], ["S", 0.4938, 0.1578, 0.1142], ["Mo", 0.9928, 0.8236, 0.0546], ["S", 0.6602, 0.4903, 0.9939], ["S", 0.6584, 0.4916, 0.1136], ["Mo", 0.9931, 0.3233, 0.0533], ["S", 0.6585, 0.9893, 0.9924], ["S", 0.6582, 0.9909, 0.1137], ["O", 0.0286, 0.5812, 0.264], ["O", 0.4598, 0.772, 0.8589], ["O", 0.8432, 0.7792, 0.6366], ["O", 0.681, 0.4634, 0.8074], ["O", 0.2565, 0.7724, 0.6706], ["O", 0.7537, 0.1567, 0.3802], ["O", 0.3008, 0.7515, 0.335], ["Mg", 0.5149, 0.8268, 0.5704], ["Mg", 0.1476, 0.2725, 0.5041], ["O", 0.8064, 0.5939, 0.2939], ["Mg", 0.1069, 0.5846, 0.3361], ["O", 0.3718, 0.0533, 0.5018], ["Mg", 0.2541, 0.1414, 0.5671], ["Ta", 0.2251, 0.364, 0.3931], ["Mg", 0.6169, 0.5658, 0.3027], ["Ta", 0.923, 0.4581, 0.7067], ["O", 0.068, 0.7596, 0.3471], ["O", 0.199, 0.0022, 0.4091], ["O", 0.5517, 0.604, 0.4679], ["O", 0.5779, 0.4881, 0.6267], ["Mg", 0.098, 0.5099, 0.4843], ["O", 0.4541, 0.26, 0.7165], ["Mg", 0.5419, 0.2433, 0.6539], ["O", 0.3237, 0.822, 0.5656], ["O", 0.6328, 0.6995, 0.8159], ["O", 0.4941, 0.851, 0.4914], ["Mg", 0.4094, 0.6554, 0.4475], ["O", 0.6616, 0.2472, 0.291], ["Mg", 0.7342, 0.129, 0.6317], ["O", 0.8781, 0.794, 0.5042], ["O", 0.9139, 0.2855, 0.6676], ["O", 0.3738, 0.6546, 0.7469], ["Mg", 0.6477, 0.8852, 0.8212], ["Mg", 0.701, 0.7987, 0.4997], ["O", 0.7205, 0.3758, 0.6898], ["Ta", 0.877, 0.1612, 0.7375], ["O", 0.3863, 0.5715, 0.3694], ["O", 0.5206, 0.9246, 0.7745], ["O", 0.4192, 0.1536, 0.5966], ["Ta", 0.8414, 0.4365, 0.2743], ["Ta", 0.2894, 0.6184, 0.6736], ["O", 0.233, 0.4476, 0.4604], ["O", 0.484, 0.7463, 0.6503], ["O", 0.1123, 0.8086, 0.4826], ["O", 0.6071, 0.7368, 0.2895], ["O", 0.7266, 0.0224, 0.2338], ["Ta", 0.024, 0.9329, 0.6465], ["Mg", 0.3221, 0.2002, 0.772], ["Ta", 0.7444, 0.6434, 0.7807], ["O", 0.2421, 0.687, 0.4518], ["Mg", 0.8607, 0.6615, 0.3761], ["O", 0.0755, 0.1955, 0.4182], ["Ta", 0.3553, 0.7646, 0.8005], ["O", 0.5517, 0.3725, 0.5046], ["O", 0.9143, 0.8044, 0.7999], ["O", 0.881, 0.4515, 0.3567], ["O", 0.1758, 0.0726, 0.8184], ["O", 0.3341, 0.0469, 0.3158], ["Ta", 0.0386, 0.9262, 0.4629], ["Ta", 0.3209, 0.8598, 0.4923], ["O", 0.219, 0.8139, 0.8039], ["O", 0.7933, 0.0184, 0.4695], ["Mg", 0.9131, 0.6357, 0.5033], ["Mg", 0.391, 0.1523, 0.4367], ["Mg", 0.4744, 0.441, 0.6969], ["Ta", 0.2632, 0.9041, 0.3623], ["Mg", 0.7682, 0.5656, 0.6571], ["Ta", 0.487, 0.758, 0.3383], ["Mg", 0.9981, 0.0073, 0.7853], ["O", 0.9474, 0.5547, 0.6418], ["O", 0.0173, 0.5678, 0.5404], ["Mg", 0.354, 0.9618, 0.6256], ["Mg", 0.0661, 0.7929, 0.7621], ["O", 0.1732, 0.5221, 0.6152], ["Ta", 0.8046, 0.1585, 0.5196], ["Ta", 0.7788, 0.3247, 0.4129], ["Mg", 0.503, 0.3666, 0.8458], ["O", 0.6644, 0.6216, 0.7141], ["O", 0.482, 0.3774, 0.2847], ["O", 0.8703, 0.0569, 0.3186], ["Mg", 0.8803, 0.0405, 0.3967], ["O", 0.8248, 0.2925, 0.7628], ["O", 0.7612, 0.0152, 0.6913], ["O", 0.5426, 0.0552, 0.6588], ["O", 0.6553, 0.5745, 0.3758], ["Mg", 0.4323, 0.5687, 0.8426], ["O", 0.3771, 0.3957, 0.7947], ["Mg", 0.6344, 0.6975, 0.633], ["Mg", 0.5561, 0.2129, 0.5373], ["O", 0.761, 0.4211, 0.2078], ["Mg", 0.2229, 0.418, 0.7606], ["Mg", 0.1275, 0.6931, 0.6001], ["O", 0.2976, 0.4377, 0.6829], ["O", 0.7918, 0.5181, 0.4443], ["Mg", 0.6277, 0.2945, 0.7595], ["O", 0.116, 0.4151, 0.3509], ["O", 0.2078, 0.2516, 0.3211], ["O", 0.9114, 0.6065, 0.7424], ["O", 0.0647, 0.2102, 0.7478], ["O", 0.8281, 0.0314, 0.7948], ["O", 0.1184, 0.0817, 0.5073], ["Mg", 0.9947, 0.7419, 0.273], ["O", 0.4064, 0.9578, 0.4151], ["Mg", 0.0337, 0.2503, 0.3041], ["O", 0.1426, 0.8916, 0.6094], ["Mg", 0.7923, 0.8998, 0.263], ["O", 0.9518, 0.8764, 0.2421], ["O", 0.6617, 0.1727, 0.4766], ["O", 0.914, 0.8752, 0.4046], ["Ta", 0.5801, 0.4669, 0.437], ["Mg", 0.5505, 0.9127, 0.6996], ["Mg", 0.9518, 0.4106, 0.5903], ["O", 0.2893, 0.3377, 0.5607], ["O", 0.4815, 0.1923, 0.8172], ["O", 0.3841, 0.3312, 0.4136], ["O", 0.553, 0.9538, 0.3173], ["Mg", 0.6039, 0.9963, 0.4324], ["O", 0.5808, 0.2817, 0.399], ["O", 0.2335, 0.5411, 0.8266], ["Mg", 0.1725, 0.33, 0.6203], ["O", 0.4768, 0.4756, 0.8965], ["O", 0.1124, 0.5093, 0.7234], ["O", 0.0857, 0.1143, 0.6236], ["O", 0.7496, 0.264, 0.5722], ["O", 0.7089, 0.0103, 0.5683], ["Mg", 0.4934, 0.4814, 0.5561], ["Ta", 0.7254, 0.1081, 0.294], ["O", 0.9184, 0.3479, 0.4604], ["O", 0.9038, 0.2967, 0.2726], ["O", 0.5839, 0.8246, 0.3991], ["O", 0.5857, 0.6993, 0.561], ["Mg", 0.4994, 0.2362, 0.3235], ["O", 0.9933, 0.2723, 0.5464], ["O", 0.0696, 0.9432, 0.717], ["H", 0.3839, 0.351, 0.2847], ["H", 0.6665, 0.35, 0.1994], ["H", 0.992, 0.9169, 0.2088], ["H", 0.2131, 0.1668, 0.3239], ["H", 0.4538, 0.1007, 0.8303], ["H", 0.1894, 0.0099, 0.8403], ["H", 0.5391, 0.5257, 0.9245], ["H", 0.1744, 0.5198, 0.8568]]}, "structure_after_r2scan": {"lattice_angstrom": [[11.0, 0.0, 0.0], [-5.5, 9.526, 0.0], [0.0, 0.0, 25.649]], "sites_fractional": [["Mo", 0.1122, 0.6195, 0.0569], ["S", 0.7792, 0.2859, 0.9959], ["S", 0.7788, 0.2836, 0.1174], ["Mo", 0.2785, 0.9522, 0.0568], ["S", 0.9452, 0.6189, 0.9962], ["S", 0.9461, 0.6197, 0.1179], ["Mo", 0.1118, 0.1191, 0.0568], ["S", 0.7783, 0.7857, 0.996], ["S", 0.7776, 0.7856, 0.1179], ["Mo", 0.2786, 0.4523, 0.0568], ["S", 0.9451, 0.1186, 0.9959], ["S", 0.9451, 0.1188, 0.1179], ["Mo", 0.4451, 0.7862, 0.0569], ["S", 0.1122, 0.4527, 0.9959], ["S", 0.1118, 0.4523, 0.1177], ["Mo", 0.4442, 0.285, 0.0567], ["S", 0.1115, 0.952, 0.996], ["S", 0.1119, 0.9525, 0.1177], ["Mo", 0.6113, 0.6192, 0.0569], ["S", 0.278, 0.2855, 0.9958], ["S", 0.2784, 0.2856, 0.1178], ["Mo", 0.7781, 0.9523, 0.0569], ["S", 0.4445, 0.6201, 0.9963], ["S", 0.4449, 0.6193, 0.1179], ["Mo", 0.6121, 0.1187, 0.0565], ["S", 0.2785, 0.7858, 0.9959], ["S", 0.2786, 0.7861, 0.1179], ["Mo", 0.7796, 0.452, 0.0574], ["S", 0.4448, 0.1186, 0.9957], ["S", 0.4456, 0.119, 0.1176], ["Mo", 0.9448, 0.7854, 0.057], ["S", 0.6136, 0.4515, 0.997], ["S", 0.6105, 0.4519, 0.1172], ["Mo", 0.9453, 0.2852, 0.0567], ["S", 0.6118, 0.9521, 0.9956], ["S", 0.6114, 0.9525, 0.1177], ["O", 0.0447, 0.592, 0.2634], ["O", 0.4697, 0.7805, 0.8587], ["O", 0.8552, 0.7884, 0.6364], ["O", 0.6923, 0.471, 0.8083], ["O", 0.2681, 0.7811, 0.6702], ["O", 0.7647, 0.1653, 0.3783], ["O", 0.3149, 0.7623, 0.334], ["Mg", 0.5257, 0.8361, 0.5696], ["Mg", 0.1612, 0.2835, 0.5034], ["O", 0.8221, 0.6052, 0.2945], ["Mg", 0.1215, 0.5956, 0.3364], ["O", 0.3833, 0.0635, 0.5008], ["Mg", 0.2658, 0.1501, 0.5665], ["Ta", 0.237, 0.374, 0.392], ["Mg", 0.631, 0.5748, 0.3018], ["Ta", 0.9337, 0.4658, 0.7064], ["O", 0.0812, 0.7679, 0.3473], ["O", 0.211, 0.0121, 0.4082], ["O", 0.5636, 0.6144, 0.4662], ["O", 0.5921, 0.5003, 0.6257], ["Mg", 0.1093, 0.5206, 0.4828], ["O", 0.4649, 0.269, 0.716], ["Mg", 0.5536, 0.2491, 0.6539], ["O", 0.3346, 0.8322, 0.5647], ["O", 0.643, 0.7055, 0.8163], ["O", 0.5049, 0.8606, 0.4905], ["Mg", 0.4215, 0.6666, 0.4456], ["O", 0.6758, 0.2578, 0.2892], ["Mg", 0.7472, 0.1364, 0.6312], ["O", 0.8893, 0.8035, 0.5026], ["O", 0.9248, 0.2942, 0.667], ["O", 0.3847, 0.6631, 0.7466], ["Mg", 0.6582, 0.8918, 0.8199], ["Mg", 0.7123, 0.8093, 0.4988], ["O", 0.7315, 0.3842, 0.6896], ["Ta", 0.889, 0.1697, 0.737], ["O", 0.3985, 0.5803, 0.3676], ["O", 0.5308, 0.9315, 0.7734], ["O", 0.4314, 0.1627, 0.596], ["Ta", 0.858, 0.4475, 0.2741], ["Ta", 0.3011, 0.6271, 0.6732], ["O", 0.245, 0.4584, 0.4591], ["O", 0.496, 0.7552, 0.6498], ["O", 0.1237, 0.8193, 0.4813], ["O", 0.6209, 0.745, 0.2881], ["O", 0.741, 0.0328, 0.2312], ["Ta", 0.0351, 0.9434, 0.6461], ["Mg", 0.331, 0.2086, 0.7713], ["Ta", 0.7562, 0.6506, 0.7808], ["O", 0.2534, 0.6981, 0.4497], ["Mg", 0.8729, 0.6767, 0.3753], ["O", 0.0875, 0.2047, 0.4168], ["Ta", 0.3648, 0.7731, 0.8002], ["O", 0.5678, 0.385, 0.5038], ["O", 0.9253, 0.8127, 0.8001], ["O", 0.8933, 0.4565, 0.3548], ["O", 0.1861, 0.0811, 0.8188], ["O", 0.3462, 0.056, 0.3147], ["Ta", 0.0499, 0.9375, 0.4616], ["Ta", 0.3318, 0.8703, 0.4913], ["O", 0.2303, 0.8251, 0.804], ["O", 0.8045, 0.0282, 0.4682], ["Mg", 0.9245, 0.6453, 0.5025], ["Mg", 0.4029, 0.1613, 0.4352], ["Mg", 0.4877, 0.4505, 0.6952], ["Ta", 0.2763, 0.9142, 0.3616], ["Mg", 0.7809, 0.5754, 0.6568], ["Ta", 0.4996, 0.7667, 0.3366], ["Mg", 0.0081, 0.0155, 0.7857], ["O", 0.9589, 0.5629, 0.6414], ["O", 0.0294, 0.5775, 0.5395], ["Mg", 0.3649, 0.9705, 0.6255], ["Mg", 0.0768, 0.8017, 0.7616], ["O", 0.1852, 0.5308, 0.6146], ["Ta", 0.8171, 0.1686, 0.5189], ["Ta", 0.7901, 0.3339, 0.412], ["Mg", 0.512, 0.3751, 0.8454], ["O", 0.6757, 0.6295, 0.7147], ["O", 0.4968, 0.3863, 0.2819], ["O", 0.8834, 0.0676, 0.3167], ["Mg", 0.8917, 0.0522, 0.3951], ["O", 0.8369, 0.3011, 0.7625], ["O", 0.7743, 0.0226, 0.6908], ["O", 0.5552, 0.0632, 0.6581], ["O", 0.6675, 0.5848, 0.3751], ["Mg", 0.4413, 0.5768, 0.842], ["O", 0.3851, 0.4029, 0.7955], ["Mg", 0.6474, 0.7082, 0.6315], ["Mg", 0.5682, 0.223, 0.5366], ["O", 0.7714, 0.4383, 0.2085], ["Mg", 0.2339, 0.4269, 0.7598], ["Mg", 0.1389, 0.7023, 0.5999], ["O", 0.3105, 0.4473, 0.6824], ["O", 0.8043, 0.5255, 0.4426], ["Mg", 0.6383, 0.3023, 0.7597], ["O", 0.1288, 0.4246, 0.3493], ["O", 0.2225, 0.2618, 0.3198], ["O", 0.921, 0.6146, 0.7419], ["O", 0.0764, 0.2188, 0.7475], ["O", 0.8386, 0.0403, 0.7946], ["O", 0.1296, 0.0917, 0.5065], ["Mg", 0.0096, 0.7522, 0.2729], ["O", 0.4194, 0.969, 0.4143], ["Mg", 0.0479, 0.2605, 0.3024], ["O", 0.1538, 0.9011, 0.6095], ["Mg", 0.8036, 0.9082, 0.262], ["O", 0.9628, 0.8838, 0.2416], ["O", 0.6745, 0.1834, 0.4753], ["O", 0.9256, 0.886, 0.4031], ["Ta", 0.5916, 0.4766, 0.436], ["Mg", 0.5635, 0.921, 0.699], ["Mg", 0.964, 0.4198, 0.5899], ["O", 0.3023, 0.3467, 0.5597], ["O", 0.4907, 0.2006, 0.817], ["O", 0.3958, 0.341, 0.4134], ["O", 0.5669, 0.9621, 0.3141], ["Mg", 0.616, 0.0064, 0.4315], ["O", 0.5919, 0.2903, 0.3975], ["O", 0.2428, 0.5504, 0.8258], ["Mg", 0.1871, 0.34, 0.6198], ["O", 0.4837, 0.4823, 0.8974], ["O", 0.1237, 0.5175, 0.7228], ["O", 0.0986, 0.1252, 0.6231], ["O", 0.7612, 0.2718, 0.5714], ["O", 0.7222, 0.0189, 0.5675], ["Mg", 0.5059, 0.491, 0.5553], ["Ta", 0.7383, 0.1181, 0.2917], ["O", 0.9303, 0.3564, 0.4592], ["O", 0.9188, 0.3072, 0.2701], ["O", 0.5942, 0.8345, 0.3977], ["O", 0.5959, 0.7085, 0.5596], ["Mg", 0.5127, 0.2445, 0.3217], ["O", 0.0056, 0.282, 0.5452], ["O", 0.0817, 0.9524, 0.7163], ["H", 0.3988, 0.3608, 0.2837], ["H", 0.6704, 0.3897, 0.2064], ["H", 0.0184, 0.9422, 0.2131], ["H", 0.2247, 0.1754, 0.3236], ["H", 0.4618, 0.1085, 0.8302], ["H", 0.2002, 0.0149, 0.8384], ["H", 0.5552, 0.5405, 0.9219], ["H", 0.1776, 0.5276, 0.8541]]}, "definitions": "The barrier for holes is the channel's valence edge less the insulator's, and that for electrons is the insulator's conduction edge less the channel's. By our own rule, the glass's valence edge passes over one filled level for every 20 anions, which in oxides usually puts it 0.2 to 0.7 eV under the highest, and with nitrogen can put it further. Its conduction edge passes over up to as many empty levels that are spread over fewer than ten atoms.", "run_times": ["r²SCAN and HSE06 on the channel in our DFT code, 2 runs (3 to 12 atoms): 8 to 30 s each on 16 vCPUs (AMD EPYC, Intel Xeon).", "melt, quench and vibrations of the glass with PET-MAD, 6 runs (115 atoms): 2,219 to 2,625 s each on 4 vCPUs (AMD EPYC).", "r²SCAN relaxation of the glass in our DFT code, 6 runs (115 atoms): 159 to 523 s each on 16 vCPUs (AMD EPYC).", "levels of the glass in our DFT code, once with HSE06 and twice with dielectric-dependent PBE0, 6 runs (115 atoms): 299 to 588 s each on 16 vCPUs (AMD EPYC).", "melt and quench of the film with PET-MAD, 16 runs (142 atoms): 859 to 3,323 s each on 4 vCPUs (AMD EPYC, Intel Xeon).", "relaxation of the sheet on the film with PET-MAD and D3, 16 runs (178 atoms): 377 to 754 s each on 4 vCPUs (AMD EPYC, Intel Xeon).", "r²SCAN+rVV10 relaxation of the stack in our DFT code, 16 runs (178 atoms): 63 to 123 s each on 16 vCPUs (AMD EPYC)."]}